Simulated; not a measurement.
{"formula": "Mg2P2O7", "space_group": "C2/m", "property": "point defect", "of": {"defect": "S on O's site", "site": ["O", "8j", 0.2264, 0.1524, 0.2203]}, "method": {"name": "DD-RSH-CAM supercell at one k-point, with the atoms held where r²SCAN left them after a search in PBEsol, and corrected for its size", "program": "VASP 6.6.1, with our DFT code for the band gap and the permittivities, and pydefect 0.10.1 for the correction", "known_error": "This sort of defect wasn't checked systematically, but donors' levels deeper than 0.1 eV were 0.4 eV from measured ones on average, and anion vacancies' 0.2 eV."}, "notes": ["An electron that might trap itself beside it wasn't sought. Only the nearest neighbours are listed, so longer bonds may be left out.", "In our tests on nine oxides of Zn, Cd or main-group metals, DD-RSH-CAM's gap was always wider than the measured one, by 0.7 eV on average. So this gap may be too wide, and levels may lie nearer one edge or both than is given.", "The remaining notes are on the crystal's structure and ground state.", "The gap in r²SCAN is typically 20 to 30% too narrow, by our tests."], "caution": "Some of these results are doubtful; see the notes after them.", "values": {"host_band_gap_eV": 10.12, "stable_charges": null, "transition_levels": [{"charges": "+2/0", "above_valence_band_eV": 3.35, "below_conduction_band_eV": 6.77}, {"charges": "0/-2", "above_valence_band_eV": null, "below_conduction_band_eV": null}]}, "structure": {"cell": {"a": 6.462, "b": 8.288, "c": 4.507, "beta": 103.66}, "sites": [["Mg", "4g", 0, 0.3121, 0], ["P", "4i", 0.2198, 0, 0.4065], ["O", "2c", 0, 0, 0.5], ["O", "4i", 0.3811, 0, 0.7131], ["O", "8j", 0.2264, 0.1524, 0.2203]], "relaxed_in": "r²SCAN", "starting_structure": "a calculated one from the Materials Project"}, "ground_state": {"method": "r²SCAN", "program": "our DFT code", "energy_above_hull_meV_per_atom": 0, "magnetic_order": "none"}, "notes_on_the_results": {"notes": ["Charges from +2 to −2 were calculated, in a supercell of 88 atoms whose images lie 9.8 Å apart. There, at one mean-value k-point, away from Γ, VASP relaxed 19 defect structures with PBEsol, and then, with r²SCAN, the best at each charge that the defect held. A relaxation stops, often at its first step in the second functional, once it is predicted to gain under 4 meV more in the first or 8 meV in the second, and that gain is counted. One that runs out of steps may have up to 50 meV left. The size correction (after Kumagai and Oba) uses a static permittivity of 6.1 to 11.6 by axis. Of three sites it is on the one that is lowest at a charge of 0, by 0.99 and 1.25 eV in PBEsol. Its other charges were started only there, and on another site its levels may differ.", "VASP then ran DD-RSH-CAM on five of the defect's structures and on the perfect cell, with the atoms held. Those are the states that were stable in r²SCAN or might become so, and the hybrid hasn't tested any other charge. The valence-band top is the perfect cell's highest level, moved by r²SCAN's step from its k-point to the true top, and the gap of 10.1 eV is DD-RSH-CAM's by our DFT code. DD-RSH-CAM's share of exact exchange falls from 100% at short range to 38% at long range, which is the inverse of the crystal's electronic permittivity, and is half way between at 0.3 Å.", "The study in r²SCAN has these doubts. At a charge of −2, but for the move of the conduction-band bottom to HSE06's, electrons are bound hardly more deeply than in the perfect crystal, if at all, and may lie on the host. So that charge isn't counted. Whether a charge more negative than 0 is stable isn't known, since that turns on an energy that this method can't give. The hybrid ran only on its structures, so a level beside a charge of −2 isn't settled here either.", "As the Fermi level rises through the gap, the defect's charge seems to go from +2 to 0, then −2. (+2/0) lies 3.35 eV above the valence-band top and 6.77 eV below the conduction-band bottom. It takes more than one electron at once, but there the charge +1 lies 0.05 eV higher, so near that a negative U isn't shown. (0/−2) isn't settled, and came out 7.83 eV above the valence-band top and 2.29 eV below the conduction-band bottom. It takes more than one electron at once (negative U), and there the charge −1 lies 0.92 eV higher.", "Counting from the valence-band top, the study from r²SCAN's energies, in HSE06's gap of 7.5 eV, has (+2/+1) at 1.40 eV; (+1/0) at 1.74 eV; (0/−2) at 5.85 eV. That puts (+2/+1) 6.10 eV, (+1/0) 5.75 eV and (0/−2) 1.64 eV below HSE06's conduction-band bottom. Not all of that study's levels are settled.", "At a charge of 0, it has 1 P at 1.97 Å and 2 Mg at 2.33 to 2.50 Å, where O had 1 P at 1.52 Å and 2 Mg at 2.05 to 2.24 Å. At a charge of −2, it has 1 P at 2.14 Å and 2 Mg at 2.32 to 2.39 Å, where O had 1 P at 1.52 Å and 2 Mg at 2.05 to 2.24 Å, and 2 O atoms have moved 0.9 to 1.1 Å off their sites. At a charge of +2, it has 1 O at 1.73 Å, where O had 1 P at 1.52 Å and 1 Mg at 2.05 Å (of which 1 Mg is now 2.48 Å away and 1 P is now 2.11 Å away), and lies 0.6 Å off the site, and one O atom has moved 0.8 Å towards the defect's site.", "At a charge of +2, DD-RSH-CAM leaves a force of 1.4 eV/Å, net of any in the perfect cell, on an atom, so that state might gain up to some tenths of an eV by relaxing.", "Another form of this crystal is 4 meV per atom lower, so this one may be unstable to a distortion that this supercell can't hold."]}, "run_times": {"this_property": ["Our DFT code, r²SCAN DFPT permittivity and Born charges with their ground state (11 atoms, 80 k-points, further k-points of its own for the field's response): 8 s on 16 vCPUs (AMD EPYC).", "Our DFT code, RPA@r²SCAN dielectric matrix at one q-point with its ground state (11 atoms, 5 k-points, 1,053 empty bands, 150 eV screening cutoff): 9 s on 16 vCPUs (AMD EPYC).", "Our DFT code, DD-RSH-CAM single point (11 atoms, 48 k-points): 20 s on 16 vCPUs (AMD EPYC).", "Our DFT code, DD-RSH-CAM's screened stand-in single point with band energies (11 atoms, 48 k-points, bands at 2 k-points): 31 s on 16 vCPUs (AMD EPYC).", "Our DFT code, r²SCAN single point (11 atoms, 80 k-points): 5 s on 4 vCPUs (AMD EPYC).", "Our DFT code, HSE06 single point with band energies (11 atoms, 48 k-points, bands at 2 k-points): 16 s on 16 vCPUs (AMD EPYC).", "Our DFT code, r²SCAN single point with band energies (11 atoms, 192 k-points, bands at 4 k-points): 6 s on 4 vCPUs (AMD EPYC).", "Our DFT code, r²SCAN DFPT Γ-point phonons, permittivity and Born charges with their ground state (11 atoms, 80 k-points, further k-points of its own for the field's response): 13 s on 16 vCPUs (AMD EPYC).", "pydefect, finite-size charge corrections, 21 runs: 2 to 4 s each on 4 vCPUs, summing to 57 s.", "Its runs, timed or not, include those on the perfect crystal, and the semilocal search for the defect's structures."]}}